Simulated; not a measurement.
{"formula": "Zr2Ni2Cu2InAl", "space_group": "P-4m2", "property": "relaxed structure and formation energy", "method": {"name": "r²SCAN", "program": "dft", "known_error": "On alloys and other crystals with few anions or none in our tests, it missed measured formation enthalpies by 0.05 eV per atom and volumes by 1.5% on average. Its competing phases and elements may have used any of our builds. Put on one zero, their energies agreed within 0.13 meV per atom in nine of ten, but about one magnetic run in fifty ended in another state."}, "notes": ["A learned potential took the relaxation's first steps, and DFT finished it. No distortion of lower symmetry was looked for, except any that an order of spins or orbitals brings, so the crystal may be unstable against one.", "The hull is built from a list of measured and predicted phases of these elements, in the same method. Most of those were relaxed by a learned potential and then loosely by DFT, which in a few left the potential's cell as it was.", "In our tests the cohesive energies of 22 transition metals missed by 0.4 eV per atom on average, and a compound carries its elements' errors in proportion.", "The states at the Fermi level are averaged over about 0.1 eV.", "A label such as Zr1 counts that element's sites, in the structure's order.", "Our list of phases has no other structure of this formula, so none was compared."], "structure": {"cell": {"a": 4.403, "c": 6.245}, "sites": [["Zr", "1a", 0, 0, 0], ["Zr", "1c", 0.5, 0.5, 0.5], ["Ni", "2g", 0, 0.5, 0.2675], ["Cu", "2g", 0, 0.5, 0.7336], ["In", "1b", 0.5, 0.5, 0], ["Al", "1d", 0, 0, 0.5]], "relaxed_in": "r²SCAN", "before_relaxation": {"source": "a calculated one from the Open Quantum Materials Database", "space_group": "P-4m2", "cell": {"a": 4.432, "c": 6.287}, "sites": [["Zr", "1a", 0, 0, 0], ["Zr", "1c", 0.5, 0.5, 0.5], ["Ni", "2g", 0, 0.5, 0.2682], ["Cu", "2g", 0, 0.5, 0.7339], ["In", "1b", 0.5, 0.5, 0], ["Al", "1d", 0, 0, 0.5]]}}, "values": {"formation_energy_eV_per_atom": -0.448, "energy_above_hull_meV_per_atom": 11, "cohesive_energy_eV_per_atom": 4.76, "band_gap_eV": 0.0, "states_at_fermi_level_per_eV_per_atom": 0.41, "unenhanced_sommerfeld_coefficient_mJ_per_K2_per_mol_of_atoms": 0.96, "density_g_per_cm3": 7.8, "volume_Å3_per_atom": 15.13, "magnetic_order": "none", "dimensions_of_bonding": 3, "is_polar": false, "nearest_neighbours_Å": {"Ni–Al": 2.64, "Zr–Cu": 2.64, "Zr–Ni": 2.64, "Cu–In": 2.76}, "neighbours": {"Zr1": "4 Cu at 2.76 Å, 4 Ni at 2.76 Å, 4 In at 3.11 Å and 2 Al at 3.12 Å", "Zr2": "4 Ni at 2.64 Å, 4 Cu at 2.64 Å, 4 Al at 3.11 Å and 2 In at 3.12 Å", "Ni": "4 Zr (2 at 2.64 and 2 at 2.76 Å), 2 Al at 2.64 Å, 2 In at 2.76 Å and 5 Cu (1 at 2.91 and 4 at 3.11 Å)", "Cu": "4 Zr (2 at 2.64 and 2 at 2.76 Å), 2 Al at 2.64 Å, 2 In at 2.76 Å and 5 Ni (1 at 2.91 and 4 at 3.11 Å)", "In": "4 Cu at 2.76 Å, 4 Ni at 2.76 Å and 6 Zr (4 at 3.11 and 2 at 3.12 Å)", "Al": "4 Ni at 2.64 Å, 4 Cu at 2.64 Å and 6 Zr (4 at 3.11 and 2 at 3.12 Å)"}, "lowest_mixture_of_other_formulas": [{"formula": "Ni2ZrAl", "space_group": "P6_3/mmc", "share_of_atoms": 0.5, "formation_energy_eV_per_atom": -0.639, "structure_is_from": "OQMD"}, {"formula": "Cu2ZrIn", "space_group": "Fm-3m", "share_of_atoms": 0.5, "formation_energy_eV_per_atom": -0.281, "structure_is_from": "the Materials Project"}], "energy_above_that_mixture_meV_per_atom": 11}, "notes_on_the_results": {"notes": ["The formation energy is relative to ω-Zr (lower in r²SCAN than its usual form), ferromagnetic fcc Ni, fcc Cu, tetragonal In and fcc Al.", "No lower state came from starting with parallel or opposed spins."]}, "run_times": {"relaxation_and_ground_state": ["The learned potential PET-OMat, first guess at the structure, which DFT may not use (8 atoms): 9 s on 4 vCPUs (Intel Xeon).", "r²SCAN single point, 9 runs: from 5 s (8 atoms, 256 k-points, light settings) to 39 s (16 atoms, 128 k-points, spin-polarised, light settings) on 4 vCPUs (AMD EPYC), summing to 2.8 min.", "r²SCAN single point, 2 runs (16 atoms, 128 k-points, spin-polarised, light settings): 15 to 19 s each on 16 vCPUs (AMD EPYC).", "r²SCAN relaxation (8 atoms, 294 k-points, 4 steps): 17 s on 4 vCPUs (AMD EPYC).", "r²SCAN single point with band energies (8 atoms, 392 k-points, bands at 186 k-points): 34 s on 4 vCPUs (AMD EPYC).", "Together these used 24 vCPU-minutes."]}}